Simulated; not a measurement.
{"formula": "RaBiO2Br", "space_group": "Cmcm", "property": "spin–orbit splittings at the band edges", "method": {"name": "r²SCAN with spin–orbit coupling", "program": "dft", "known_error": "In our tests on 11 semiconductors with no atom heavier than tellurium, r²SCAN's split-off energies were typically 5% under the measured ones (in Carrier and Wei, arXiv:cond-mat/0403409), while its gaps are usually too narrow, and its spin splittings have had only one test against measurement (Sakano et al., arXiv:1205.3005)."}, "notes": ["The bands, and so the gap, were made self-consistent with spin–orbit coupling, with no atom moved.", "The crystal has an inversion, which with time reversal keeps every level twofold, so no band's spins are split.", "Coordinates of k are in the reciprocal axes of the conventional cell.", "The remaining notes are on the crystal's structure and ground state.", "Nearly all the compounds of Ra from which the hull is built are copies of like elements' compounds, so a missing competing phase is likelier than usual.", "Without spin–orbit coupling, a wide gap in r²SCAN+rVV10 of an oxide of Bi is typically within about 10% of the measured edge of absorption.", "With spin–orbit coupling a gap in r²SCAN+rVV10 is usually too narrow, so it needn't be nearer the real one than the gap without."], "values": {"r²SCAN_gap_without_the_coupling_eV": 3.46, "r²SCAN_gap_with_the_coupling_eV": 3.18, "valence_top_at": "zone-boundary point k = (0.5, 0.5, 0)", "conduction_bottom_at": "near k = (0.32, 0, 0)", "valence_spin_splitting_meV": 0, "valence_spin_splitting_coefficient_α_eV_Å": 0, "conduction_spin_splitting_meV": 0, "conduction_spin_splitting_coefficient_α_eV_Å": 0}, "structure": {"cell": {"a": 6.08, "b": 13.595, "c": 5.802}, "sites": [["Ra", "4c", 0, 0.116, 0.25], ["Bi", "4c", 0, 0.4286, 0.25], ["O", "8e", 0.2796, 0, 0], ["Br", "4c", 0, 0.7505, 0.25]], "relaxed_in": "r²SCAN+rVV10", "starting_structure": "a calculated one, made by putting other elements into a structure from the Materials Project or the Crystallography Open Database, with its cell estimated from like compounds, by learned potentials and a fit to DFT's volumes"}, "ground_state": {"method": "r²SCAN+rVV10", "program": "dft", "energy_above_hull_meV_per_atom": 0, "magnetic_order": "none"}, "notes_on_the_results": {"notes": ["Without the coupling, neither edge is a threefold level that lies clear of the other bands, so no split-off energy is given."]}, "run_times": {"this_property": ["r²SCAN single point, 2 runs (10 atoms): 9 s (36 k-points) and 20 s (160 k-points) on 4 vCPUs (Intel Xeon).", "r²SCAN single point with band energies, 3 runs (10 atoms, 36 k-points): from 11 s (bands at 25 k-points) to 25 s (bands at 73 k-points) on 4 vCPUs, summing to 48 s.", "r²SCAN+SOC single point with band energies (10 atoms, 36 k-points, with a search for the band edges over many further k-points): 2.0 min on 16 vCPUs (AMD EPYC).", "Together these used 37 vCPU-minutes."]}}